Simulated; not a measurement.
{"formula": "CuAu3Ge", "space_group": "P2_1/m", "property": "Bader charges", "method": {"name": "r²SCAN, with Bader's analysis of the density", "program": "our DFT code", "known_error": "In our tests on over 100 crystals, our DFT code's and VASP's mean charges of an element differed by 0.01 e in the median, and by about 0.3 e at most, in perchlorates, where our DFT code's match a calculation with all the electrons."}, "notes": ["Sites are numbered by element in the order of the structure's list, and are given only where an element's atoms differ by 0.05 e or more.", "A Bader charge is not an oxidation state: in a salt it's usually smaller, and in an alloy it also counts how the atoms share the space.", "Our own script averages the atoms' charges, and gives any maximum of the density on a bond between two like atoms of a non-metal or metalloid to those atoms.", "Electrons between the atoms, as in an electride, count as an atom's unless the density has a maximum there.", "The values leave out spin–orbit coupling."], "structure": {"cell": {"a": 5.07, "b": 4.478, "c": 7.686, "beta": 108.77}, "sites": [["Cu", "2e", 0.1834, 0.25, 0.2864], ["Au", "2e", 0.0223, 0.25, 0.8979], ["Au", "2e", 0.6023, 0.25, 0.1222], ["Au", "2e", 0.821, 0.25, 0.5072], ["Ge", "2e", 0.4595, 0.25, 0.6945]], "relaxed_in": "r²SCAN", "starting_structure": "a calculated one from the Alexandria database"}, "values": {"mean_charges_e": {"Cu": 0.36, "Au": -0.27, "Ge": 0.45}, "charges_of_unlike_sites_e": {"Au1": -0.23, "Au2": -0.23, "Au3": -0.36}, "mean_basin_volumes_Å3": {"Cu": 11.6, "Au": 18.7, "Ge": 14.9}}, "ground_state": {"method": "r²SCAN", "program": "our DFT code", "energy_above_hull_meV_per_atom": 102, "magnetic_order": "none"}, "notes_on_the_results": {"notes": ["The remaining notes are on the crystal's structure and ground state.", "The crystal's relaxation began in space group P-1 with 10 atoms in the primitive cell, and ended within 0.03 Å of the higher symmetry of space group P2_1/m."]}, "run_times": {"this_property": ["Our DFT code, r²SCAN single point with Bader charges (10 atoms, 576 k-points): 29 s on 16 vCPUs (AMD EPYC)."]}}